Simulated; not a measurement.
{"material": "amorphous Ta₀.₈Hf₀.₂O₂.₄ on 4H-SiC", "family": "amorphous insulators on GaN and silicon carbide", "design": {"channel": "4H-SiC", "host": "Ta", "guest": "Hf", "share": 0.2, "nitrogen": 0}, "what": "one periodic stack of amorphous Ta₀.₈Hf₀.₂O₂.₄ and 4H-SiC(0001), with two interfaces", "formula": "Hf5Ta20C120H24O72Si120", "method": "Quenched from the melt with the learned potential PET-MAD, and partly relaxed in r²SCAN with the channel's inner planes held. The barriers use this stack's line-up, HSE06 edges for the channel, and dielectric-dependent PBE0 edges for the vibrating glass. The channel is two mirrored halves, whose backs are capped with hydrogen and face each other across a gap.", "check_against_measurements": {"summary": "Barriers for holes were compared with 18 photoemission values from three groups, mostly of simple oxides on GaN. A change of insulator within one group's values was 0.63 eV off, against 1.03 eV for predicting no change, but among the metal oxides alone it was hardly better than predicting no change. Barriers for electrons failed the same check (1.6 eV off, no better than no change), and oxynitrides, the interface's own dipole and the other properties are unchecked.", "properties": {"barrier for holes": {"bar": "missed, with an error in a change of 0.63 eV, where 0.5 was allowed and predicting no change gives 1.03", "least_change_taken_as_resolved": "0.65 eV"}}, "failed": {"barrier for electrons": "an error in a change of 1.63 eV, against a bar of 0.50 and 1.60 for predicting no change"}}, "known_limit": "Against 12 measured cases on GaN and SiC, ten of this method's conduction edges were within about 0.8 eV, as often high as low. MgO's was about 3 eV too low, and that of an oxide of Al and Ti 1.5 eV too high. So a change in the barrier for electrons between insulators was no better than predicting none.", "caveats": ["By our own rule, a cell is partly crystallised if its cations' strongest Bragg peak is over half a perfect crystal's. Glassy ones have 0.15 to 0.4 of it, and some lie between.", "The hybrid's gaps of these glasses can miss those of real films by about 2 eV either way. Silica's is 9.9 eV against a measured 8.9 (Afanas'ev and Stesmans, 2000), and MgO's barriers on GaN are 2.3 eV for holes and 0.1 for electrons, against a measured 1.2 and 2.8 (Supardan and colleagues, 2019)."], "quench_ps": 13.8, "partly_crystallised": false, "strongest_bragg_peak_of_the_cations": 0.282, "barriers_ev": {"electrons": 0.651, "holes": 1.967}, "r2scan_gap_at_one_k_point_ev": 2.795, "largest_force_left_ev_angstrom": 0.165, "structure_from_learned_potential": {"lattice_angstrom": [[9.228, 5.328, 0.0], [-9.228, 5.328, 0.0], [0.0, 0.0, 42.947]], "sites_fractional": [["Si", 0.0008, 0.5075, 0.6402], ["Si", 0.167, 0.8432, 0.64], ["Si", 0.0025, 0.007, 0.6387], ["Si", 0.1692, 0.3388, 0.636], ["Si", 0.3355, 0.6732, 0.6379], ["Si", 0.3323, 0.172, 0.6393], ["Si", 0.5022, 0.51, 0.6388], ["Si", 0.666, 0.8393, 0.6379], ["Si", 0.5024, 0.0072, 0.6382], ["Si", 0.6675, 0.3418, 0.6387], ["Si", 0.8339, 0.6737, 0.6382], ["Si", 0.8314, 0.1728, 0.6388], ["C", 0.1676, 0.6739, 0.6255], ["C", 0.3346, 0.0058, 0.6244], ["C", 0.1674, 0.1714, 0.6229], ["C", 0.3355, 0.5068, 0.6232], ["C", 0.5004, 0.8393, 0.6231], ["C", 0.499, 0.34, 0.6247], ["C", 0.667, 0.6734, 0.6232], ["C", 0.8342, 0.0059, 0.6247], ["C", 0.6672, 0.1741, 0.6235], ["C", 0.8357, 0.5061, 0.6238], ["C", 0.0011, 0.8395, 0.6239], ["C", 0.0001, 0.3393, 0.6248], ["Si", 0.1665, 0.6682, 0.5803], ["Si", 0.3334, 0.0009, 0.5801], ["Si", 0.1668, 0.167, 0.5793], ["Si", 0.3343, 0.5013, 0.5793], ["Si", 0.4999, 0.8342, 0.5794], ["Si", 0.4996, 0.3344, 0.5801], ["Si", 0.6666, 0.6676, 0.5795], ["Si", 0.8335, 0.0008, 0.58], ["Si", 0.6667, 0.1681, 0.5797], ["Si", 0.834, 0.5009, 0.5799], ["Si", 0.0003, 0.8344, 0.5799], ["Si", 0.9993, 0.3343, 0.5799], ["C", 0.1667, 0.5, 0.5649], ["C", 0.3333, 0.8333, 0.5649], ["C", 0.1667, 1.0, 0.5649], ["C", 0.3333, 0.3333, 0.5649], ["C", 0.5, 0.6667, 0.5649], ["C", 0.5, 0.1667, 0.5649], ["C", 0.6667, 0.5, 0.5649], ["C", 0.8333, 0.8333, 0.5649], ["C", 0.6667, 1.0, 0.5649], ["C", 0.8333, 0.3333, 0.5649], ["C", 0.0, 0.6667, 0.5649], ["C", 0.0, 0.1667, 0.5649], ["Si", 0.1667, 0.5, 0.5208], ["Si", 0.3333, 0.8333, 0.5208], ["Si", 0.1667, 1.0, 0.5208], ["Si", 0.3333, 0.3333, 0.5208], ["Si", 0.5, 0.6667, 0.5208], ["Si", 0.5, 0.1667, 0.5208], ["Si", 0.6667, 0.5, 0.5208], ["Si", 0.8333, 0.8333, 0.5208], ["Si", 0.6667, 1.0, 0.5208], ["Si", 0.8333, 0.3333, 0.5208], ["Si", 0.0, 0.6667, 0.5208], ["Si", 0.0, 0.1667, 0.5208], ["C", 0.1667, 0.6667, 0.5062], ["C", 0.3333, 0.0, 0.5062], ["C", 0.1667, 0.1667, 0.5062], ["C", 0.3333, 0.5, 0.5062], ["C", 0.5, 0.8333, 0.5062], ["C", 0.5, 0.3333, 0.5062], ["C", 0.6667, 0.6667, 0.5062], ["C", 0.8333, 0.0, 0.5062], ["C", 0.6667, 0.1667, 0.5062], ["C", 0.8333, 0.5, 0.5062], ["C", 0.0, 0.8333, 0.5062], ["C", 0.0, 0.3333, 0.5062], ["Si", 0.1667, 0.6667, 0.4622], ["Si", 0.3333, 0.0, 0.4622], ["Si", 0.1667, 0.1667, 0.4622], ["Si", 0.3333, 0.5, 0.4622], ["Si", 0.5, 0.8333, 0.4622], ["Si", 0.5, 0.3333, 0.4622], ["Si", 0.6667, 0.6667, 0.4622], ["Si", 0.8333, 0.0, 0.4622], ["Si", 0.6667, 0.1667, 0.4622], ["Si", 0.8333, 0.5, 0.4622], ["Si", 0.0, 0.8333, 0.4622], ["Si", 0.0, 0.3333, 0.4622], ["C", 1.0, 0.5, 0.4477], ["C", 0.1667, 0.8333, 0.4477], ["C", 0.0, 0.0, 0.4477], ["C", 0.1667, 0.3333, 0.4477], ["C", 0.3333, 0.6667, 0.4477], ["C", 0.3333, 0.1667, 0.4477], ["C", 0.5, 0.5, 0.4477], ["C", 0.6667, 0.8333, 0.4477], ["C", 0.5, 1.0, 0.4477], ["C", 0.6667, 0.3333, 0.4477], ["C", 0.8333, 0.6667, 0.4477], ["C", 0.8333, 0.1667, 0.4477], ["Si", 1.0, 0.5, 0.4036], ["Si", 0.1667, 0.8333, 0.4036], ["Si", 0.0, 0.0, 0.4036], ["Si", 0.1667, 0.3333, 0.4036], ["Si", 0.3333, 0.6667, 0.4036], ["Si", 0.3333, 0.1667, 0.4036], ["Si", 0.5, 0.5, 0.4036], ["Si", 0.6667, 0.8333, 0.4036], ["Si", 0.5, 1.0, 0.4036], ["Si", 0.6667, 0.3333, 0.4036], ["Si", 0.8333, 0.6667, 0.4036], ["Si", 0.8333, 0.1667, 0.4036], ["C", 0.1667, 0.6667, 0.3889], ["C", 0.3333, 0.0, 0.3889], ["C", 0.1667, 0.1667, 0.3889], ["C", 0.3333, 0.5, 0.3889], ["C", 0.5, 0.8333, 0.3889], ["C", 0.5, 0.3333, 0.3889], ["C", 0.6667, 0.6667, 0.3889], ["C", 0.8333, 0.0, 0.3889], ["C", 0.6667, 0.1667, 0.3889], ["C", 0.8333, 0.5, 0.3889], ["C", 0.0, 0.8333, 0.3889], ["C", 0.0, 0.3333, 0.3889], ["H", 0.1667, 0.6667, 0.364], ["H", 0.3333, 0.0, 0.364], ["H", 0.1667, 0.1667, 0.364], ["H", 0.3333, 0.5, 0.364], ["H", 0.5, 0.8333, 0.364], ["H", 0.5, 0.3333, 0.364], ["H", 0.6667, 0.6667, 0.364], ["H", 0.8333, 0.0, 0.364], ["H", 0.6667, 0.1667, 0.364], ["H", 0.8333, 0.5, 0.364], ["H", 0.0, 0.8333, 0.364], ["H", 0.0, 0.3333, 0.364], ["Si", 0.0027, 0.5021, 0.0002], ["Si", 0.1588, 0.8335, 0.9981], ["Si", 0.9991, 0.0054, 0.0022], ["Si", 0.1662, 0.3348, 0.9997], ["Si", 0.3325, 0.6676, 0.9991], ["Si", 0.333, 0.1708, 0.9998], ["Si", 0.4963, 0.5005, 0.0017], ["Si", 0.6705, 0.838, 0.0022], ["Si", 0.4983, 0.9938, 0.997], ["Si", 0.6661, 0.3423, 0.9981], ["Si", 0.8326, 0.6732, 0.0008], ["Si", 0.8344, 0.1686, 0.9999], ["C", 0.1674, 0.6705, 0.0139], ["C", 0.3322, 0.0001, 0.0117], ["C", 0.1681, 0.1707, 0.0152], ["C", 0.3301, 0.5014, 0.0148], ["C", 0.4991, 0.8322, 0.0147], ["C", 0.4998, 0.3348, 0.0151], ["C", 0.6646, 0.6674, 0.0155], ["C", 0.8329, 0.0043, 0.0166], ["C", 0.6642, 0.1694, 0.0114], ["C", 0.8352, 0.5041, 0.0136], ["C", 0.9982, 0.8369, 0.0153], ["C", 0.0002, 0.3347, 0.0145], ["Si", 0.1671, 0.6677, 0.0582], ["Si", 0.3332, 0.9997, 0.0574], ["Si", 0.1672, 0.1678, 0.0589], ["Si", 0.3325, 0.5004, 0.0587], ["Si", 0.4994, 0.833, 0.0585], ["Si", 0.5001, 0.3332, 0.0587], ["Si", 0.6664, 0.6668, 0.0591], ["Si", 0.8332, 0.0009, 0.0595], ["Si", 0.6657, 0.167, 0.0573], ["Si", 0.8336, 0.5005, 0.0582], ["Si", 0.9998, 0.8337, 0.0589], ["Si", 0.0002, 0.3334, 0.0586], ["C", 0.1667, 0.5, 0.0732], ["C", 0.3333, 0.8333, 0.0732], ["C", 0.1667, 1.0, 0.0732], ["C", 0.3333, 0.3333, 0.0732], ["C", 0.5, 0.6667, 0.0732], ["C", 0.5, 0.1667, 0.0732], ["C", 0.6667, 0.5, 0.0732], ["C", 0.8333, 0.8333, 0.0732], ["C", 0.6667, 1.0, 0.0732], ["C", 0.8333, 0.3333, 0.0732], ["C", 0.0, 0.6667, 0.0732], ["C", 0.0, 0.1667, 0.0732], ["Si", 0.1667, 0.5, 0.1173], ["Si", 0.3333, 0.8333, 0.1173], ["Si", 0.1667, 1.0, 0.1173], ["Si", 0.3333, 0.3333, 0.1173], ["Si", 0.5, 0.6667, 0.1173], ["Si", 0.5, 0.1667, 0.1173], ["Si", 0.6667, 0.5, 0.1173], ["Si", 0.8333, 0.8333, 0.1173], ["Si", 0.6667, 1.0, 0.1173], ["Si", 0.8333, 0.3333, 0.1173], ["Si", 0.0, 0.6667, 0.1173], ["Si", 0.0, 0.1667, 0.1173], ["C", 0.1667, 0.6667, 0.1319], ["C", 0.3333, 0.0, 0.1319], ["C", 0.1667, 0.1667, 0.1319], ["C", 0.3333, 0.5, 0.1319], ["C", 0.5, 0.8333, 0.1319], ["C", 0.5, 0.3333, 0.1319], ["C", 0.6667, 0.6667, 0.1319], ["C", 0.8333, 0.0, 0.1319], ["C", 0.6667, 0.1667, 0.1319], ["C", 0.8333, 0.5, 0.1319], ["C", 0.0, 0.8333, 0.1319], ["C", 0.0, 0.3333, 0.1319], ["Si", 0.1667, 0.6667, 0.1759], ["Si", 0.3333, 0.0, 0.1759], ["Si", 0.1667, 0.1667, 0.1759], ["Si", 0.3333, 0.5, 0.1759], ["Si", 0.5, 0.8333, 0.1759], ["Si", 0.5, 0.3333, 0.1759], ["Si", 0.6667, 0.6667, 0.1759], ["Si", 0.8333, 0.0, 0.1759], ["Si", 0.6667, 0.1667, 0.1759], ["Si", 0.8333, 0.5, 0.1759], ["Si", 0.0, 0.8333, 0.1759], ["Si", 0.0, 0.3333, 0.1759], ["C", 1.0, 0.5, 0.1904], ["C", 0.1667, 0.8333, 0.1904], ["C", 0.0, 0.0, 0.1904], ["C", 0.1667, 0.3333, 0.1904], ["C", 0.3333, 0.6667, 0.1904], ["C", 0.3333, 0.1667, 0.1904], ["C", 0.5, 0.5, 0.1904], ["C", 0.6667, 0.8333, 0.1904], ["C", 0.5, 1.0, 0.1904], ["C", 0.6667, 0.3333, 0.1904], ["C", 0.8333, 0.6667, 0.1904], ["C", 0.8333, 0.1667, 0.1904], ["Si", 1.0, 0.5, 0.2345], ["Si", 0.1667, 0.8333, 0.2345], ["Si", 0.0, 0.0, 0.2345], ["Si", 0.1667, 0.3333, 0.2345], ["Si", 0.3333, 0.6667, 0.2345], ["Si", 0.3333, 0.1667, 0.2345], ["Si", 0.5, 0.5, 0.2345], ["Si", 0.6667, 0.8333, 0.2345], ["Si", 0.5, 1.0, 0.2345], ["Si", 0.6667, 0.3333, 0.2345], ["Si", 0.8333, 0.6667, 0.2345], ["Si", 0.8333, 0.1667, 0.2345], ["C", 0.1667, 0.6667, 0.2492], ["C", 0.3333, 0.0, 0.2492], ["C", 0.1667, 0.1667, 0.2492], ["C", 0.3333, 0.5, 0.2492], ["C", 0.5, 0.8333, 0.2492], ["C", 0.5, 0.3333, 0.2492], ["C", 0.6667, 0.6667, 0.2492], ["C", 0.8333, 0.0, 0.2492], ["C", 0.6667, 0.1667, 0.2492], ["C", 0.8333, 0.5, 0.2492], ["C", 0.0, 0.8333, 0.2492], ["C", 0.0, 0.3333, 0.2492], ["H", 0.1667, 0.6667, 0.2741], ["H", 0.3333, 0.0, 0.2741], ["H", 0.1667, 0.1667, 0.2741], ["H", 0.3333, 0.5, 0.2741], ["H", 0.5, 0.8333, 0.2741], ["H", 0.5, 0.3333, 0.2741], ["H", 0.6667, 0.6667, 0.2741], ["H", 0.8333, 0.0, 0.2741], ["H", 0.6667, 0.1667, 0.2741], ["H", 0.8333, 0.5, 0.2741], ["H", 0.0, 0.8333, 0.2741], ["H", 0.0, 0.3333, 0.2741], ["Ta", 0.8676, 0.4113, 0.8001], ["O", 0.3658, 0.5382, 0.7313], ["O", 0.1897, 0.7672, 0.8429], ["O", 0.8721, 0.8141, 0.7948], ["O", 0.6487, 0.8394, 0.6764], ["O", 0.1886, 0.1904, 0.7299], ["O", 0.6401, 0.1758, 0.7331], ["O", 0.1366, 0.6722, 0.9092], ["O", 0.7945, 0.2071, 0.8017], ["O", 0.1243, 0.8194, 0.9611], ["Ta", 0.0316, 0.0192, 0.8725], ["Ta", 0.1618, 0.0126, 0.7048], ["O", 0.088, 0.224, 0.8481], ["O", 0.5208, 0.3659, 0.7337], ["O", 0.6513, 0.6722, 0.8543], ["Ta", 0.4983, 0.7035, 0.7056], ["O", 0.5774, 0.8749, 0.8332], ["Ta", 0.5092, 0.2244, 0.7598], ["O", 0.0206, 0.0165, 0.6766], ["O", 0.0025, 0.9105, 0.7351], ["O", 0.9301, 0.9057, 0.9127], ["O", 0.6866, 0.8539, 0.9642], ["O", 0.6815, 0.9689, 0.9135], ["Ta", 0.667, 0.0553, 0.707], ["O", 0.4939, 0.4003, 0.9084], ["Ta", 0.6647, 0.5303, 0.9348], ["O", 0.9762, 0.8176, 0.8645], ["O", 0.2388, 0.3861, 0.7961], ["O", 0.5129, 0.5326, 0.6778], ["O", 0.6704, 0.702, 0.7296], ["O", 0.2001, 0.9364, 0.8981], ["Ta", 0.8173, 0.8701, 0.7511], ["O", 0.9925, 0.0179, 0.965], ["Ta", 0.3065, 0.3096, 0.9312], ["O", 0.4001, 0.3647, 0.8484], ["Hf", 0.6787, 0.5132, 0.7039], ["O", 0.3278, 0.0322, 0.7346], ["O", 0.7222, 0.9191, 0.7826], ["O", 0.0507, 0.3751, 0.7264], ["O", 0.75, 0.1755, 0.8607], ["O", 0.0012, 0.4971, 0.7692], ["Ta", 0.2097, 0.3608, 0.7163], ["O", 0.5465, 0.6388, 0.798], ["O", 0.362, 0.2116, 0.7893], ["O", 0.327, 0.7213, 0.7832], ["O", 0.1847, 0.3468, 0.674], ["Hf", 0.0152, 0.7724, 0.9207], ["O", 0.3289, 0.1919, 0.9619], ["Ta", 0.3072, 0.8706, 0.7611], ["O", 0.1639, 0.8663, 0.6782], ["O", 0.8768, 0.5763, 0.8191], ["O", 0.2009, 0.1763, 0.9024], ["O", 0.9938, 0.4229, 0.8352], ["Ta", 0.3594, 0.588, 0.8043], ["Ta", 0.522, 0.8153, 0.9326], ["Ta", 0.9462, 0.2763, 0.8643], ["O", 0.4963, 0.9548, 0.96], ["O", 0.5072, 0.8604, 0.7272], ["O", 0.3506, 0.6715, 0.6763], ["O", 0.6667, 0.3586, 0.6763], ["O", 0.1623, 0.0437, 0.8363], ["Hf", 0.0212, 0.781, 0.8214], ["O", 0.3469, 0.5939, 0.8472], ["O", 0.3333, 0.6628, 0.96], ["O", 0.4075, 0.7979, 0.8978], ["O", 0.822, 0.6704, 0.6755], ["Ta", 0.0192, 0.5429, 0.7233], ["O", 0.0205, 0.4993, 0.9622], ["Hf", 0.609, 0.065, 0.8226], ["Hf", 0.4698, 0.5492, 0.8761], ["O", 0.1832, 0.7204, 0.73], ["Ta", 0.3084, 0.8785, 0.8741], ["O", 0.2874, 0.4745, 0.91], ["O", 0.8464, 0.1616, 0.962], ["O", 0.6682, 0.3814, 0.9603], ["O", 0.6625, 0.3403, 0.7865], ["Ta", 0.2614, 0.245, 0.8212], ["Ta", 0.7163, 0.8175, 0.8225], ["O", 0.3133, 0.1617, 0.6772], ["O", 0.1629, 0.8582, 0.7847], ["Ta", 0.8608, 0.027, 0.9342], ["O", 0.0081, 0.5174, 0.6786], ["O", 0.5778, 0.6708, 0.9174], ["O", 0.8061, 0.0123, 0.7274], ["O", 0.814, 0.169, 0.677], ["O", 0.9541, 0.1394, 0.8989], ["O", 0.4906, 0.4928, 0.9639], ["O", 0.8619, 0.9701, 0.848], ["O", 0.4758, 0.0278, 0.7837], ["O", 0.8213, 0.5876, 0.909], ["O", 0.8503, 0.5473, 0.7295], ["O", 0.8199, 0.6795, 0.9626], ["O", 0.1749, 0.3417, 0.9608], ["O", 0.5188, 0.013, 0.6761], ["O", 0.4501, 0.0395, 0.8537], ["Ta", 0.1425, 0.5203, 0.9278], ["O", 0.9954, 0.3903, 0.9015]]}, "structure_after_r2scan": {"lattice_angstrom": [[9.228, 5.328, 0.0], [-9.228, 5.328, 0.0], [0.0, 0.0, 42.947]], "sites_fractional": [["Si", 0.9994, 0.5012, 0.6401], ["Si", 0.1669, 0.8368, 0.6391], ["Si", 0.0022, 0.0012, 0.6384], ["Si", 0.1684, 0.3336, 0.6363], ["Si", 0.3347, 0.6672, 0.6375], ["Si", 0.3323, 0.1664, 0.6387], ["Si", 0.5011, 0.5034, 0.6383], ["Si", 0.664, 0.8332, 0.6376], ["Si", 0.5014, 0.0012, 0.638], ["Si", 0.6664, 0.3355, 0.6384], ["Si", 0.8322, 0.6669, 0.6384], ["Si", 0.8305, 0.1668, 0.6387], ["C", 0.1666, 0.6682, 0.6254], ["C", 0.3343, 0.0009, 0.624], ["C", 0.1669, 0.167, 0.623], ["C", 0.3342, 0.501, 0.6231], ["C", 0.4992, 0.8341, 0.6229], ["C", 0.4985, 0.3346, 0.6244], ["C", 0.6664, 0.6685, 0.6233], ["C", 0.8335, 0.0006, 0.6248], ["C", 0.6666, 0.1689, 0.6235], ["C", 0.8348, 0.5009, 0.6238], ["C", 0.9998, 0.8337, 0.6239], ["C", 0.9994, 0.334, 0.6249], ["Si", 0.1663, 0.6671, 0.5802], ["Si", 0.3335, 0.0001, 0.5799], ["Si", 0.1668, 0.1664, 0.5794], ["Si", 0.334, 0.5002, 0.5793], ["Si", 0.4997, 0.8333, 0.5793], ["Si", 0.4994, 0.3334, 0.58], ["Si", 0.6665, 0.6669, 0.5795], ["Si", 0.8334, 0.9998, 0.58], ["Si", 0.6666, 0.1672, 0.5797], ["Si", 0.8339, 0.5, 0.5799], ["Si", 0.9999, 0.8332, 0.5799], ["Si", 0.9992, 0.3334, 0.58], ["C", 0.1667, 0.5, 0.5649], ["C", 0.3333, 0.8333, 0.5649], ["C", 0.1667, 1.0, 0.5649], ["C", 0.3333, 0.3333, 0.5649], ["C", 0.5, 0.6667, 0.5649], ["C", 0.5, 0.1667, 0.5649], ["C", 0.6667, 0.5, 0.5649], ["C", 0.8333, 0.8333, 0.5649], ["C", 0.6667, 1.0, 0.5649], ["C", 0.8333, 0.3333, 0.5649], ["C", 0.0, 0.6667, 0.5649], ["C", 0.0, 0.1667, 0.5649], ["Si", 0.1667, 0.5, 0.5208], ["Si", 0.3333, 0.8333, 0.5208], ["Si", 0.1667, 1.0, 0.5208], ["Si", 0.3333, 0.3333, 0.5208], ["Si", 0.5, 0.6667, 0.5208], ["Si", 0.5, 0.1667, 0.5208], ["Si", 0.6667, 0.5, 0.5208], ["Si", 0.8333, 0.8333, 0.5208], ["Si", 0.6667, 1.0, 0.5208], ["Si", 0.8333, 0.3333, 0.5208], ["Si", 0.0, 0.6667, 0.5208], ["Si", 0.0, 0.1667, 0.5208], ["C", 0.1667, 0.6667, 0.5062], ["C", 0.3333, 0.0, 0.5062], ["C", 0.1667, 0.1667, 0.5062], ["C", 0.3333, 0.5, 0.5062], ["C", 0.5, 0.8333, 0.5062], ["C", 0.5, 0.3333, 0.5062], ["C", 0.6667, 0.6667, 0.5062], ["C", 0.8333, 0.0, 0.5062], ["C", 0.6667, 0.1667, 0.5062], ["C", 0.8333, 0.5, 0.5062], ["C", 0.0, 0.8333, 0.5062], ["C", 0.0, 0.3333, 0.5062], ["Si", 0.1667, 0.6667, 0.4622], ["Si", 0.3333, 0.0, 0.4622], ["Si", 0.1667, 0.1667, 0.4622], ["Si", 0.3333, 0.5, 0.4622], ["Si", 0.5, 0.8333, 0.4622], ["Si", 0.5, 0.3333, 0.4622], ["Si", 0.6667, 0.6667, 0.4622], ["Si", 0.8333, 0.0, 0.4622], ["Si", 0.6667, 0.1667, 0.4622], ["Si", 0.8333, 0.5, 0.4622], ["Si", 0.0, 0.8333, 0.4622], ["Si", 0.0, 0.3333, 0.4622], ["C", 1.0, 0.5, 0.4477], ["C", 0.1667, 0.8333, 0.4477], ["C", 0.0, 0.0, 0.4477], ["C", 0.1667, 0.3333, 0.4477], ["C", 0.3333, 0.6667, 0.4477], ["C", 0.3333, 0.1667, 0.4477], ["C", 0.5, 0.5, 0.4477], ["C", 0.6667, 0.8333, 0.4477], ["C", 0.5, 1.0, 0.4477], ["C", 0.6667, 0.3333, 0.4477], ["C", 0.8333, 0.6667, 0.4477], ["C", 0.8333, 0.1667, 0.4477], ["Si", 1.0, 0.5, 0.4036], ["Si", 0.1667, 0.8333, 0.4036], ["Si", 0.0, 0.0, 0.4036], ["Si", 0.1667, 0.3333, 0.4036], ["Si", 0.3333, 0.6667, 0.4036], ["Si", 0.3333, 0.1667, 0.4036], ["Si", 0.5, 0.5, 0.4036], ["Si", 0.6667, 0.8333, 0.4036], ["Si", 0.5, 1.0, 0.4036], ["Si", 0.6667, 0.3333, 0.4036], ["Si", 0.8333, 0.6667, 0.4036], ["Si", 0.8333, 0.1667, 0.4036], ["C", 0.1667, 0.6667, 0.3889], ["C", 0.3333, 0.0, 0.3889], ["C", 0.1667, 0.1667, 0.3889], ["C", 0.3333, 0.5, 0.3889], ["C", 0.5, 0.8333, 0.3889], ["C", 0.5, 0.3333, 0.3889], ["C", 0.6667, 0.6667, 0.3889], ["C", 0.8333, 0.0, 0.3889], ["C", 0.6667, 0.1667, 0.3889], ["C", 0.8333, 0.5, 0.3889], ["C", 0.0, 0.8333, 0.3889], ["C", 0.0, 0.3333, 0.3889], ["H", 0.1667, 0.6667, 0.364], ["H", 0.3333, 0.0, 0.364], ["H", 0.1667, 0.1667, 0.364], ["H", 0.3333, 0.5, 0.364], ["H", 0.5, 0.8333, 0.364], ["H", 0.5, 0.3333, 0.364], ["H", 0.6667, 0.6667, 0.364], ["H", 0.8333, 0.0, 0.364], ["H", 0.6667, 0.1667, 0.364], ["H", 0.8333, 0.5, 0.364], ["H", 0.0, 0.8333, 0.364], ["H", 0.0, 0.3333, 0.364], ["Si", 0.0025, 0.4981, 0.9994], ["Si", 0.1614, 0.8306, 0.9987], ["Si", 0.9986, 0.9993, 0.0011], ["Si", 0.1659, 0.3316, 0.9994], ["Si", 0.3338, 0.6643, 0.9993], ["Si", 0.3331, 0.1671, 0.0], ["Si", 0.496, 0.4963, 0.0017], ["Si", 0.6702, 0.8339, 0.002], ["Si", 0.499, 0.991, 0.9968], ["Si", 0.6661, 0.3382, 0.9982], ["Si", 0.8333, 0.669, 0.0009], ["Si", 0.8351, 0.1641, 0.9989], ["C", 0.1675, 0.6664, 0.0136], ["C", 0.3336, 0.9977, 0.0119], ["C", 0.1666, 0.1663, 0.0145], ["C", 0.3303, 0.4978, 0.0148], ["C", 0.5001, 0.8301, 0.0147], ["C", 0.4999, 0.3314, 0.0152], ["C", 0.6651, 0.6641, 0.0152], ["C", 0.8337, 0.0006, 0.016], ["C", 0.6654, 0.1663, 0.0108], ["C", 0.8356, 0.5007, 0.0134], ["C", 0.999, 0.8333, 0.0152], ["C", 0.9997, 0.3313, 0.014], ["Si", 0.1669, 0.6667, 0.058], ["Si", 0.3336, 0.9994, 0.0575], ["Si", 0.1666, 0.1669, 0.0585], ["Si", 0.3324, 0.4996, 0.0587], ["Si", 0.4996, 0.8326, 0.0585], ["Si", 0.5001, 0.3326, 0.0587], ["Si", 0.6663, 0.6662, 0.059], ["Si", 0.8335, 0.0004, 0.0591], ["Si", 0.666, 0.1664, 0.0572], ["Si", 0.8338, 0.5, 0.0581], ["Si", 0.9998, 0.8332, 0.0588], ["Si", 0.0, 0.3327, 0.0583], ["C", 0.1667, 0.5, 0.0732], ["C", 0.3333, 0.8333, 0.0732], ["C", 0.1667, 1.0, 0.0732], ["C", 0.3333, 0.3333, 0.0732], ["C", 0.5, 0.6667, 0.0732], ["C", 0.5, 0.1667, 0.0732], ["C", 0.6667, 0.5, 0.0732], ["C", 0.8333, 0.8333, 0.0732], ["C", 0.6667, 1.0, 0.0732], ["C", 0.8333, 0.3333, 0.0732], ["C", 0.0, 0.6667, 0.0732], ["C", 0.0, 0.1667, 0.0732], ["Si", 0.1667, 0.5, 0.1173], ["Si", 0.3333, 0.8333, 0.1173], ["Si", 0.1667, 1.0, 0.1173], ["Si", 0.3333, 0.3333, 0.1173], ["Si", 0.5, 0.6667, 0.1173], ["Si", 0.5, 0.1667, 0.1173], ["Si", 0.6667, 0.5, 0.1173], ["Si", 0.8333, 0.8333, 0.1173], ["Si", 0.6667, 1.0, 0.1173], ["Si", 0.8333, 0.3333, 0.1173], ["Si", 0.0, 0.6667, 0.1173], ["Si", 0.0, 0.1667, 0.1173], ["C", 0.1667, 0.6667, 0.1319], ["C", 0.3333, 0.0, 0.1319], ["C", 0.1667, 0.1667, 0.1319], ["C", 0.3333, 0.5, 0.1319], ["C", 0.5, 0.8333, 0.1319], ["C", 0.5, 0.3333, 0.1319], ["C", 0.6667, 0.6667, 0.1319], ["C", 0.8333, 0.0, 0.1319], ["C", 0.6667, 0.1667, 0.1319], ["C", 0.8333, 0.5, 0.1319], ["C", 0.0, 0.8333, 0.1319], ["C", 0.0, 0.3333, 0.1319], ["Si", 0.1667, 0.6667, 0.1759], ["Si", 0.3333, 0.0, 0.1759], ["Si", 0.1667, 0.1667, 0.1759], ["Si", 0.3333, 0.5, 0.1759], ["Si", 0.5, 0.8333, 0.1759], ["Si", 0.5, 0.3333, 0.1759], ["Si", 0.6667, 0.6667, 0.1759], ["Si", 0.8333, 0.0, 0.1759], ["Si", 0.6667, 0.1667, 0.1759], ["Si", 0.8333, 0.5, 0.1759], ["Si", 0.0, 0.8333, 0.1759], ["Si", 0.0, 0.3333, 0.1759], ["C", 1.0, 0.5, 0.1904], ["C", 0.1667, 0.8333, 0.1904], ["C", 0.0, 0.0, 0.1904], ["C", 0.1667, 0.3333, 0.1904], ["C", 0.3333, 0.6667, 0.1904], ["C", 0.3333, 0.1667, 0.1904], ["C", 0.5, 0.5, 0.1904], ["C", 0.6667, 0.8333, 0.1904], ["C", 0.5, 1.0, 0.1904], ["C", 0.6667, 0.3333, 0.1904], ["C", 0.8333, 0.6667, 0.1904], ["C", 0.8333, 0.1667, 0.1904], ["Si", 1.0, 0.5, 0.2345], ["Si", 0.1667, 0.8333, 0.2345], ["Si", 0.0, 0.0, 0.2345], ["Si", 0.1667, 0.3333, 0.2345], ["Si", 0.3333, 0.6667, 0.2345], ["Si", 0.3333, 0.1667, 0.2345], ["Si", 0.5, 0.5, 0.2345], ["Si", 0.6667, 0.8333, 0.2345], ["Si", 0.5, 1.0, 0.2345], ["Si", 0.6667, 0.3333, 0.2345], ["Si", 0.8333, 0.6667, 0.2345], ["Si", 0.8333, 0.1667, 0.2345], ["C", 0.1667, 0.6667, 0.2492], ["C", 0.3333, 0.0, 0.2492], ["C", 0.1667, 0.1667, 0.2492], ["C", 0.3333, 0.5, 0.2492], ["C", 0.5, 0.8333, 0.2492], ["C", 0.5, 0.3333, 0.2492], ["C", 0.6667, 0.6667, 0.2492], ["C", 0.8333, 0.0, 0.2492], ["C", 0.6667, 0.1667, 0.2492], ["C", 0.8333, 0.5, 0.2492], ["C", 0.0, 0.8333, 0.2492], ["C", 0.0, 0.3333, 0.2492], ["H", 0.1667, 0.6667, 0.2741], ["H", 0.3333, 0.0, 0.2741], ["H", 0.1667, 0.1667, 0.2741], ["H", 0.3333, 0.5, 0.2741], ["H", 0.5, 0.8333, 0.2741], ["H", 0.5, 0.3333, 0.2741], ["H", 0.6667, 0.6667, 0.2741], ["H", 0.8333, 0.0, 0.2741], ["H", 0.6667, 0.1667, 0.2741], ["H", 0.8333, 0.5, 0.2741], ["H", 0.0, 0.8333, 0.2741], ["H", 0.0, 0.3333, 0.2741], ["Ta", 0.8693, 0.3754, 0.8039], ["O", 0.3571, 0.5176, 0.73], ["O", 0.1546, 0.7201, 0.8423], ["O", 0.8478, 0.7451, 0.7887], ["O", 0.6435, 0.8292, 0.6762], ["O", 0.1903, 0.175, 0.7298], ["O", 0.6422, 0.1504, 0.7342], ["O", 0.1278, 0.6602, 0.9093], ["O", 0.8245, 0.175, 0.8142], ["O", 0.1349, 0.8202, 0.9614], ["Ta", 0.0476, 0.0206, 0.8712], ["Ta", 0.1652, 0.0025, 0.7036], ["O", 0.1103, 0.2207, 0.8487], ["O", 0.5397, 0.3459, 0.7376], ["O", 0.6536, 0.6781, 0.8548], ["Ta", 0.4936, 0.686, 0.7052], ["O", 0.6094, 0.8843, 0.8284], ["Ta", 0.503, 0.1881, 0.7611], ["O", 0.0233, 0.0074, 0.6765], ["O", 0.0055, 0.8927, 0.7336], ["O", 0.9263, 0.8908, 0.9087], ["O", 0.6841, 0.845, 0.9638], ["O", 0.6796, 0.9556, 0.9125], ["Ta", 0.6656, 0.0342, 0.7061], ["O", 0.4931, 0.3925, 0.9085], ["Ta", 0.6605, 0.5208, 0.9348], ["O", 0.9407, 0.8316, 0.8451], ["O", 0.2638, 0.3817, 0.7954], ["O", 0.511, 0.5201, 0.6773], ["O", 0.6606, 0.6799, 0.7284], ["O", 0.1521, 0.897, 0.8915], ["Ta", 0.8228, 0.8446, 0.7502], ["O", 0.9895, 0.9989, 0.9634], ["Ta", 0.3068, 0.3029, 0.9315], ["O", 0.4256, 0.3774, 0.8483], ["Hf", 0.674, 0.4987, 0.7042], ["O", 0.332, 0.0168, 0.7356], ["O", 0.7993, 0.9409, 0.7845], ["O", 0.0338, 0.3484, 0.7272], ["O", 0.7211, 0.1704, 0.8654], ["O", 0.9863, 0.4734, 0.7707], ["Ta", 0.1972, 0.3409, 0.717], ["O", 0.5722, 0.6574, 0.7964], ["O", 0.3725, 0.1959, 0.791], ["O", 0.3204, 0.6914, 0.7813], ["O", 0.1822, 0.3373, 0.6745], ["Hf", 0.0035, 0.758, 0.9249], ["O", 0.3297, 0.186, 0.962], ["Ta", 0.3042, 0.8424, 0.7602], ["O", 0.1665, 0.8565, 0.6775], ["O", 0.8469, 0.5224, 0.8217], ["O", 0.2037, 0.1611, 0.9037], ["O", 0.001, 0.4026, 0.8375], ["Ta", 0.3809, 0.5835, 0.8039], ["Ta", 0.5155, 0.8071, 0.9334], ["Ta", 0.9125, 0.2218, 0.8598], ["O", 0.4973, 0.9527, 0.9594], ["O", 0.4946, 0.8391, 0.7271], ["O", 0.3492, 0.6608, 0.6757], ["O", 0.663, 0.3471, 0.6761], ["O", 0.1992, 0.0531, 0.8414], ["Hf", 0.9952, 0.7255, 0.8155], ["O", 0.3596, 0.6015, 0.8461], ["O", 0.3412, 0.6604, 0.9605], ["O", 0.3975, 0.7723, 0.8983], ["O", 0.8177, 0.6568, 0.6757], ["Ta", 0.0091, 0.5202, 0.7236], ["O", 0.0142, 0.491, 0.9611], ["Hf", 0.5991, 0.0576, 0.8254], ["Hf", 0.4737, 0.5539, 0.8768], ["O", 0.1762, 0.6956, 0.7288], ["Ta", 0.27, 0.8255, 0.8743], ["O", 0.2824, 0.4618, 0.9091], ["O", 0.8483, 0.1511, 0.961], ["O", 0.6672, 0.3752, 0.9603], ["O", 0.6556, 0.2582, 0.7936], ["Ta", 0.2807, 0.2454, 0.8238], ["Ta", 0.7526, 0.8239, 0.8237], ["O", 0.3156, 0.1526, 0.6768], ["O", 0.153, 0.8242, 0.783], ["Ta", 0.8585, 0.0144, 0.933], ["O", 0.0034, 0.5041, 0.6787], ["O", 0.5784, 0.6627, 0.9181], ["O", 0.7928, 0.9783, 0.7259], ["O", 0.813, 0.1572, 0.677], ["O", 0.9596, 0.1346, 0.8992], ["O", 0.4889, 0.4857, 0.9638], ["O", 0.869, 0.0051, 0.8508], ["O", 0.4652, 0.9893, 0.7842], ["O", 0.8168, 0.5814, 0.9082], ["O", 0.8473, 0.5359, 0.7295], ["O", 0.8245, 0.6744, 0.9622], ["O", 0.1719, 0.3365, 0.9601], ["O", 0.5162, 0.0021, 0.6759], ["O", 0.4208, 0.9791, 0.8543], ["Ta", 0.1242, 0.4922, 0.9254], ["O", 0.9891, 0.3713, 0.8987]]}, "definitions": "The barrier for holes is the channel's valence edge less the insulator's, and that for electrons is the insulator's conduction edge less the channel's. By our own rule, the glass's valence edge passes over one filled level for every 20 anions, which in oxides usually puts it 0.2 to 0.7 eV under the highest, and with nitrogen can put it further. Its conduction edge passes over up to as many empty levels that are spread over fewer than ten atoms.", "run_times": ["r²SCAN and HSE06 on the channel's crystal (8 atoms): 8 s on 16 vCPUs (Intel Xeon).", "melt, quench and vibrations of the glass with PET-MAD, 6 runs (102 atoms): 1,448 to 2,273 s each on 4 vCPUs (AMD EPYC).", "r²SCAN relaxation of the glass in the DFT code, 6 runs (102 atoms): 154 to 651 s each on 16 vCPUs (AMD EPYC, Intel Xeon).", "levels of the glass in the DFT code, once with HSE06 and twice with dielectric-dependent PBE0, 6 runs (102 atoms): 283 to 591 s each on 16 vCPUs (AMD EPYC, Intel Xeon).", "melt and quench of the insulator on the channel with PET-MAD, 10 runs (265 atoms): 803 to 2,076 s each on 16 vCPUs (AMD EPYC, Intel Xeon).", "r²SCAN relaxation of the stack in the DFT code, 10 runs (361 atoms): 167 to 781 s each on 16 vCPUs (AMD EPYC, Intel Xeon)."]}